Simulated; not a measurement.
{"formula": "CsRbTcI6", "space_group": "P312", "property": "band gap", "method": {"name": "HSE06, without phonons or spin–orbit coupling", "program": "dft", "known_error": "In our one test on a magnet of a 4d or 5d metal HSE06's gap was about 2 eV wider than the measured one, and in 44 magnetic insulators of 3d metals it missed by 0.7 eV on average."}, "notes": ["Whether the gap is direct is judged in the zone of the magnetic cell, which is twice as large as the crystal's primitive cell and folds its bands.", "Spin–orbit coupling, which is left out, may change this gap.", "The remaining notes are on the crystal's structure and ground state.", "r²SCAN+rVV10 can choose the wrong magnetic order, or give one to a crystal that really has none."], "caution": "The crystal's structure or ground state is in some doubt; see the notes after the results.", "structure": {"cell": {"a": 8.601, "c": 7.074}, "sites": [["Cs", "1a", 0, 0, 0], ["Rb", "1d", "1/3", "2/3", 0.5], ["Tc", "1f", "2/3", "1/3", 0.5], ["I", "6l", 0.4099, 0.0727, 0.7271]], "relaxed_in": "r²SCAN+rVV10", "starting_structure": "a calculated one from the Alexandria database"}, "values": {"band_gap_eV": 2.16, "gap_type": "indirect", "least_direct_gap_eV": 2.2, "band_gap_with_spin_orbit_eV": null}, "ground_state": {"method": "r²SCAN+rVV10", "program": "dft", "energy_above_hull_meV_per_atom": 140, "band_gap_eV": 1.48, "band_gap_with_spin_orbit_eV": 1.27, "magnetic_order": "antiferromagnetic"}, "notes_on_the_results": {"notes": ["HSE06 with spin–orbit coupling isn't set up here for magnets. The change that the coupling makes in r²SCAN+rVV10 would leave a gap of 1.95 eV, but what it does to this partly filled shell there needn't hold in HSE06.", "The remaining notes are on the crystal's structure and ground state.", "The ground state's band edges weren't searched for again with spin–orbit coupling, so its gap with that may be too wide."]}, "run_times": {"this_property": ["HSE06 single point with band energies (18 atoms, 12 k-points, bands at 5 k-points, spin-polarised): 88 s on 32 vCPUs (AMD EPYC)."]}}